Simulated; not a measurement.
{"formula": "PbPt2O4", "space_group": "P-1", "property": "Bader charges", "method": {"name": "r²SCAN, with Bader's analysis of the density", "program": "our DFT code", "known_error": "In our tests on over 100 crystals, our DFT code's and VASP's mean charges of an element differed by 0.01 e in the median, and by about 0.3 e at most, in perchlorates, where our DFT code's match a calculation with all the electrons."}, "notes": ["Sites are numbered by element in the order of the structure's list, and are given only where an element's atoms differ by 0.05 e or more.", "A Bader charge is not an oxidation state: in a salt it's usually smaller, and in an alloy it also counts how the atoms share the space.", "Our own script averages the atoms' charges, and gives any maximum of the density on a bond between two like atoms of a non-metal or metalloid to those atoms.", "Electrons between the atoms, as in an electride, count as an atom's unless the density has a maximum there.", "The values leave out spin–orbit coupling."], "caution": "The crystal's structure or ground state is in some doubt; see the notes after the results.", "structure": {"cell": {"a": 5.598, "b": 6.144, "c": 6.684, "alpha": 115.55, "beta": 96.9, "gamma": 109.07}, "sites": [["Pb", "2i", 0.3582, 0.7487, 0.6409], ["Pt", "1a", 0, 0, 0], ["Pt", "1b", 0, 0, 0.5], ["Pt", "1c", 0, 0.5, 0], ["Pt", "1e", 0.5, 0.5, 0], ["O", "2i", 0.0187, 0.36, 0.2233], ["O", "2i", 0.1324, 0.8945, 0.2238], ["O", "2i", 0.3344, 0.3349, 0.6578], ["O", "2i", 0.3731, 0.1563, 0.9962]], "relaxed_in": "r²SCAN", "starting_structure": "a calculated one from the Materials Project"}, "values": {"mean_charges_e": {"Pb": 1.46, "Pt": 1.18, "O": -0.96}, "charges_of_unlike_sites_e": {"Pt1": 1.6, "Pt2": 0.97, "Pt3": 1.04, "Pt4": 1.13, "O1": -0.99, "O2": -0.91, "O3": -0.96, "O4": -0.97}, "mean_basin_volumes_Å3": {"Pb": 20.0, "Pt": 14.9, "O": 10.9}}, "ground_state": {"method": "r²SCAN", "program": "our DFT code", "energy_above_hull_meV_per_atom": 0, "magnetic_order": "none"}, "notes_on_the_results": {"notes": ["The remaining notes are on the crystal's structure and ground state.", "Learned potentials relaxed some other structures of this formula and put them higher, and DFT didn't calculate them, so one may still be lower."]}, "run_times": {"this_property": ["Our DFT code, r²SCAN single point with Bader charges (14 atoms, 576 k-points): 30 s on 16 vCPUs (AMD EPYC)."]}}